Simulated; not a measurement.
{"formula": "Rb2TiCl6", "space_group": "Fm-3m", "property": "Bader charges", "method": {"name": "r²SCAN+rVV10, with Bader's analysis of the density", "program": "our DFT code", "known_error": "In our tests on over 100 crystals, our DFT code's and VASP's mean charges of an element differed by 0.01 e in the median, and by about 0.3 e at most, in perchlorates, where our DFT code's match a calculation with all the electrons."}, "notes": ["A Bader charge is not an oxidation state: in a salt it's usually smaller, and in an alloy it also counts how the atoms share the space.", "Our own script averages the atoms' charges, and gives any maximum of the density on a bond between two like atoms of a non-metal or metalloid to those atoms.", "The remaining notes are on the crystal's structure and ground state.", "The gap of a halide in r²SCAN+rVV10 is typically 25 to 35% too narrow, by our tests."], "structure": {"cell": {"a": 9.847}, "sites": [["Rb", "8c", 0.25, 0.25, 0.25], ["Ti", "4a", 0, 0, 0], ["Cl", "24e", 0.2384, 0, 0]], "relaxed_in": "r²SCAN+rVV10", "starting_structure": "a measured one from the Crystallography Open Database"}, "values": {"mean_charges_e": {"Rb": 0.88, "Ti": 2.12, "Cl": -0.65}, "mean_basin_volumes_Å3": {"Rb": 26.4, "Ti": 8.1, "Cl": 29.6}}, "ground_state": {"method": "r²SCAN+rVV10", "program": "our DFT code", "energy_above_hull_meV_per_atom": 0, "magnetic_order": "none"}, "run_times": {"this_property": ["Our DFT code, r²SCAN+rVV10 single point with Bader charges (9 atoms, 6×6×6 k-mesh): 14 s on 4 vCPUs (AMD EPYC)."]}}